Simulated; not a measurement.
{"material": "amorphous Ca₀.₈Hf₀.₂O₁.₂ on SiGe₃", "family": "amorphous insulators on silicon, germanium and other cubic channels", "design": {"channel": "SiGe3", "host": "Ca", "guest": "Hf", "share": 0.2, "nitrogen": 0}, "what": "one cell of amorphous Ca₀.₈Hf₀.₂O₁.₂", "formula": "Ca40Hf10O60", "method": "Quenched from the melt with the learned potential PET-MAD, which also gave the vibrations, and relaxed with its cell in r²SCAN (our DFT code). The gap with vibrations is from one snapshot, so its difference from the gap at rest is noisy. A gap is at Γ. It passes over one filled level for every 20 anions, and up to as many empty ones that are spread over fewer than ten atoms. Our DFT code is version 0.2.0, and VASP is version 6.6.1, in our patched build r10. PET-MAD gives forces in two ways, as the gradient of its energy and by a quicker direct prediction, which needn't agree with it. This cell was quenched with the gradient, and the glasses in the method's own check against measurements with the direct forces. The optical permittivity is from r²SCAN in VASP.", "check_against_measurements": {"summary": "This method failed its check, against internal photoemission from one group on 12 channels and photoemission from seven groups on silicon. Between channels, a change in the insulator's conduction edge over the channel's valence edge was 0.68 eV off (root mean square), where 0.5 was allowed and predicting no change gives 0.70. A change of insulator was 0.69 eV off for electrons, against 0.64, and 0.87 for holes, against 0.92. Without silica, both were about twice as far off as predicting no change. Against internal photoemission, the conduction edges of insulators other than silica lay 0.5 eV too low on silicon, on average, and 0.5 eV too high on germanium. Barriers for holes were 0.7 eV too high on average, and Al₂O₃'s and HfO₂'s on silicon 0.9 to 2.3 eV too high. Nine of the alloy channels weren't compared, SiGe among them. The channel's gap, which the barrier for electrons subtracts, is unchecked, as are the density, the permittivity and the bonds.", "properties": {}}, "caveats": ["By our own rule, a cell is partly crystallised if its cations' strongest Bragg peak is over half a perfect crystal's. Glassy ones have 0.15 to 0.4 of it, and some lie between.", "The hybrid's gaps of these glasses can miss those of real films by about 2 eV either way. Silica's is 9.9 eV against a measured 8.9 (Afanas'ev and Stesmans, 2000)."], "quench_ps": 14.1, "partly_crystallised": false, "density_g_cm3": 4.291, "optical_permittivity_zz": 3.37, "gap_ev": {"r2scan": 3.782, "hse06": 4.73, "dielectric_dependent_pbe0": 5.87, "dielectric_dependent_pbe0_with_vibrations": 5.814}, "cations": {"Ca": {"anions_around": 5.425, "median_bond_angstrom": 2.341}, "Hf": {"anions_around": 5.7, "median_bond_angstrom": 2.078}}, "largest_force_left_ev_angstrom": 0.043, "structure_from_learned_potential": {"lattice_angstrom": [[11.886, 0.0, 0.0], [0.0, 11.886, 0.0], [0.0, 0.0, 11.886]], "sites_fractional": [["Ca", 0.0511, 0.154, 0.7763], ["O", 0.1543, 0.1889, 0.6184], ["O", 0.3021, 0.579, 0.1043], ["Ca", 0.1111, 0.6046, 0.4968], ["O", 0.6571, 0.4245, 0.7834], ["Ca", 0.0078, 0.2618, 0.2931], ["O", 0.6487, 0.0568, 0.8067], ["O", 0.3729, 0.0989, 0.5956], ["Ca", 0.2768, 0.9529, 0.9566], ["O", 0.0786, 0.0598, 0.4096], ["Hf", 0.7094, 0.1469, 0.1689], ["O", 0.0743, 0.6351, 0.2061], ["Hf", 0.2846, 0.8096, 0.4622], ["Ca", 0.2295, 0.7587, 0.1824], ["O", 0.1207, 0.7695, 0.3992], ["Ca", 0.1681, 0.7864, 0.7202], ["Hf", 0.7015, 0.2446, 0.4216], ["Ca", 0.6531, 0.4321, 0.2565], ["Hf", 0.3765, 0.4411, 0.0244], ["O", 0.886, 0.6446, 0.3462], ["Ca", 0.0087, 0.9075, 0.5193], ["O", 0.295, 0.4997, 0.8792], ["O", 0.1078, 0.6195, 0.8048], ["Ca", 0.2176, 0.3437, 0.4945], ["O", 0.0552, 0.4689, 0.6384], ["Ca", 0.6647, 0.6221, 0.7845], ["O", 0.0266, 0.3668, 0.137], ["Ca", 0.8284, 0.7002, 0.5111], ["O", 0.5877, 0.799, 0.7795], ["Ca", 0.9445, 0.0219, 0.2716], ["O", 0.6022, 0.9344, 0.3432], ["O", 0.0967, 0.9047, 0.217], ["Ca", 0.4683, 0.6442, 0.1787], ["Ca", 0.6584, 0.4484, 0.5911], ["Ca", 0.4803, 0.9283, 0.1765], ["O", 0.5061, 0.4472, 0.136], ["Ca", 0.7368, 0.6735, 0.2054], ["Ca", 0.4819, 0.9714, 0.7261], ["O", 0.6946, 0.8236, 0.5314], ["O", 0.8433, 0.9877, 0.5922], ["O", 0.8762, 0.2006, 0.8032], ["Hf", 0.2044, 0.0487, 0.2608], ["Ca", 0.4993, 0.7639, 0.9437], ["O", 0.2674, 0.1815, 0.3727], ["O", 0.4617, 0.329, 0.9218], ["Ca", 0.2451, 0.6758, 0.9421], ["Ca", 0.4574, 0.456, 0.7736], ["O", 0.729, 0.2582, 0.0441], ["O", 0.7889, 0.112, 0.3334], ["O", 0.1864, 0.9224, 0.5839], ["Ca", 0.4734, 0.036, 0.4497], ["Ca", 0.8291, 0.3673, 0.7507], ["O", 0.6054, 0.7742, 0.1119], ["Ca", 0.5536, 0.7696, 0.4207], ["O", 0.8449, 0.0558, 0.1149], ["O", 0.3704, 0.7282, 0.3377], ["Ca", 0.4326, 0.7238, 0.6792], ["O", 0.1182, 0.8119, 0.9794], ["O", 0.1426, 0.3079, 0.8472], ["O", 0.8807, 0.8773, 0.3785], ["O", 0.8846, 0.7874, 0.1414], ["Ca", 0.8896, 0.3845, 0.0155], ["Ca", 0.1502, 0.2344, 0.0333], ["O", 0.3896, 0.0683, 0.8533], ["Hf", 0.7422, 0.9623, 0.4494], ["O", 0.3694, 0.8121, 0.0734], ["Hf", 0.991, 0.7621, 0.2748], ["O", 0.7799, 0.2942, 0.5696], ["Ca", 0.4019, 0.2919, 0.2674], ["Ca", 0.9346, 0.4969, 0.2439], ["O", 0.5196, 0.5762, 0.9203], ["Hf", 0.9518, 0.5983, 0.7292], ["Hf", 0.2211, 0.0767, 0.5173], ["O", 0.1245, 0.0749, 0.9256], ["O", 0.8396, 0.7031, 0.7983], ["Ca", 0.7506, 0.1326, 0.6683], ["O", 0.067, 0.4202, 0.3874], ["Ca", 0.7437, 0.8953, 0.0671], ["Ca", 0.5282, 0.1486, 0.9372], ["O", 0.3314, 0.8, 0.8206], ["Ca", 0.6303, 0.4282, 0.9811], ["O", 0.9966, 0.7211, 0.6089], ["Ca", 0.921, 0.4072, 0.5064], ["O", 0.597, 0.6063, 0.3254], ["O", 0.5994, 0.2282, 0.2721], ["O", 0.322, 0.0475, 0.1461], ["O", 0.9204, 0.4854, 0.8569], ["Ca", 0.9481, 0.7352, 0.9621], ["O", 0.4327, 0.8569, 0.5427], ["O", 0.8275, 0.5366, 0.6168], ["Ca", 0.3096, 0.2042, 0.7479], ["O", 0.6097, 0.044, 0.0863], ["O", 0.0809, 0.1323, 0.1812], ["O", 0.646, 0.1022, 0.5084], ["O", 0.5859, 0.3707, 0.4383], ["Ca", 0.452, 0.5283, 0.4438], ["O", 0.3007, 0.9634, 0.3818], ["O", 0.8609, 0.9142, 0.9185], ["Ca", 0.7953, 0.0968, 0.9264], ["O", 0.3202, 0.4324, 0.3641], ["O", 0.2643, 0.6844, 0.5774], ["Ca", 0.7618, 0.8765, 0.7527], ["O", 0.2965, 0.3934, 0.6706], ["O", 0.2881, 0.3361, 0.1164], ["O", 0.5254, 0.5719, 0.6233], ["Ca", 0.1905, 0.4717, 0.2228], ["O", 0.7793, 0.5045, 0.1211], ["Hf", 0.1736, 0.4491, 0.7707], ["Ca", 0.0204, 0.9672, 0.0329], ["O", 0.823, 0.3468, 0.3421]]}, "structure_after_r2scan": {"lattice_angstrom": [[11.836, 0.105, -0.355], [0.105, 12.026, -0.017], [-0.355, -0.017, 11.833]], "sites_fractional": [["Ca", 0.054, 0.1589, 0.7759], ["O", 0.1549, 0.1911, 0.6217], ["O", 0.3009, 0.5738, 0.1049], ["Ca", 0.1047, 0.6034, 0.4989], ["O", 0.6543, 0.4233, 0.772], ["Ca", 0.0154, 0.2598, 0.2942], ["O", 0.6508, 0.06, 0.8007], ["O", 0.3727, 0.0965, 0.6062], ["Ca", 0.2797, 0.9538, 0.9589], ["O", 0.0732, 0.0634, 0.4121], ["Hf", 0.7115, 0.1501, 0.1594], ["O", 0.0774, 0.6351, 0.2114], ["Hf", 0.2803, 0.8043, 0.47], ["Ca", 0.2235, 0.7632, 0.1734], ["O", 0.1135, 0.7714, 0.4105], ["Ca", 0.1648, 0.7843, 0.7212], ["Hf", 0.6984, 0.2415, 0.412], ["Ca", 0.6546, 0.4352, 0.2519], ["Hf", 0.3754, 0.4357, 0.0274], ["O", 0.8934, 0.6414, 0.3465], ["Ca", 0.0035, 0.9063, 0.5224], ["O", 0.3014, 0.5049, 0.8795], ["O", 0.1075, 0.6201, 0.8103], ["Ca", 0.2201, 0.3409, 0.4978], ["O", 0.0515, 0.4706, 0.6411], ["Ca", 0.6682, 0.6256, 0.7699], ["O", 0.0333, 0.366, 0.1385], ["Ca", 0.8248, 0.697, 0.5043], ["O", 0.5898, 0.8046, 0.7812], ["Ca", 0.9402, 0.0196, 0.2746], ["O", 0.5873, 0.9247, 0.3516], ["O", 0.0918, 0.9021, 0.2237], ["Ca", 0.467, 0.6532, 0.178], ["Ca", 0.6527, 0.4486, 0.5797], ["Ca", 0.4898, 0.9285, 0.1738], ["O", 0.515, 0.469, 0.1212], ["Ca", 0.7378, 0.6734, 0.2021], ["Ca", 0.4742, 0.9677, 0.7355], ["O", 0.7016, 0.8279, 0.5393], ["O", 0.8435, 0.9956, 0.5877], ["O", 0.879, 0.2045, 0.8009], ["Hf", 0.2016, 0.043, 0.2669], ["Ca", 0.5066, 0.7658, 0.9415], ["O", 0.2669, 0.1753, 0.378], ["O", 0.4631, 0.3346, 0.9184], ["Ca", 0.2536, 0.6781, 0.9435], ["Ca", 0.4582, 0.4594, 0.7682], ["O", 0.7269, 0.2557, 0.0301], ["O", 0.7795, 0.1045, 0.3281], ["O", 0.1822, 0.9244, 0.5942], ["Ca", 0.466, 0.0246, 0.4621], ["Ca", 0.8283, 0.3695, 0.7456], ["O", 0.6114, 0.7808, 0.1098], ["Ca", 0.5519, 0.7629, 0.4402], ["O", 0.846, 0.0562, 0.1105], ["O", 0.3642, 0.7164, 0.3526], ["Ca", 0.4303, 0.7186, 0.6905], ["O", 0.1255, 0.8114, 0.9919], ["O", 0.1524, 0.3092, 0.8528], ["O", 0.8725, 0.875, 0.3747], ["O", 0.8824, 0.7826, 0.1371], ["Ca", 0.8903, 0.3845, 0.0126], ["Ca", 0.1553, 0.23, 0.0394], ["O", 0.3924, 0.07, 0.8652], ["Hf", 0.7376, 0.9622, 0.4459], ["O", 0.3751, 0.8008, 0.0766], ["Hf", 0.9909, 0.7598, 0.2763], ["O", 0.7771, 0.295, 0.5631], ["Ca", 0.4058, 0.2846, 0.2874], ["Ca", 0.939, 0.4949, 0.2444], ["O", 0.531, 0.5899, 0.8919], ["Hf", 0.9502, 0.5983, 0.73], ["Hf", 0.2164, 0.0737, 0.5257], ["O", 0.1246, 0.0745, 0.928], ["O", 0.842, 0.7061, 0.7952], ["Ca", 0.747, 0.136, 0.6631], ["O", 0.0656, 0.4194, 0.3918], ["Ca", 0.7465, 0.8974, 0.0569], ["Ca", 0.5402, 0.1576, 0.9311], ["O", 0.3318, 0.806, 0.8248], ["Ca", 0.6319, 0.4385, 0.9727], ["O", 0.9921, 0.7192, 0.6098], ["Ca", 0.9185, 0.404, 0.5044], ["O", 0.6033, 0.611, 0.3276], ["O", 0.6011, 0.2365, 0.2535], ["O", 0.3147, 0.0294, 0.155], ["O", 0.9185, 0.4876, 0.8571], ["Ca", 0.9523, 0.7385, 0.9618], ["O", 0.43, 0.8521, 0.5556], ["O", 0.8226, 0.5365, 0.6123], ["Ca", 0.313, 0.2076, 0.7567], ["O", 0.6095, 0.0451, 0.0825], ["O", 0.0786, 0.1283, 0.1796], ["O", 0.641, 0.1051, 0.4979], ["O", 0.5781, 0.3667, 0.4242], ["Ca", 0.4457, 0.5376, 0.4303], ["O", 0.2913, 0.9573, 0.3957], ["O", 0.8668, 0.9158, 0.916], ["Ca", 0.8041, 0.0987, 0.9201], ["O", 0.3172, 0.4259, 0.3683], ["O", 0.2594, 0.684, 0.5876], ["Ca", 0.7601, 0.8779, 0.7446], ["O", 0.2931, 0.3931, 0.6751], ["O", 0.2988, 0.3311, 0.1227], ["O", 0.5265, 0.5818, 0.607], ["Ca", 0.1929, 0.4714, 0.2211], ["O", 0.7803, 0.5018, 0.119], ["Hf", 0.1745, 0.4491, 0.7745], ["Ca", 0.0244, 0.9702, 0.0357], ["O", 0.8236, 0.3382, 0.3368]]}, "run_times": ["r²SCAN and HSE06 on the channel's crystal in our DFT code (8 atoms): 227 s on 16 vCPUs (AMD EPYC).", "melt and quench of the insulator on the channel with PET-MAD, 10 runs (236 atoms): 836 to 1,448 s each on 16 vCPUs (AMD EPYC, Intel Xeon).", "r²SCAN relaxation of the stack in our DFT code, 10 runs (236 atoms): 307 to 1,165 s each on 16 vCPUs (AMD EPYC, Intel Xeon).", "melt, quench and vibrations of the glass with PET-MAD, on its energy's gradient, 6 runs (110 atoms): 3,279 to 3,488 s each on 4 vCPUs (AMD EPYC).", "r²SCAN relaxation of the glass in our DFT code, 6 runs (110 atoms): 111 to 725 s each on 16 vCPUs (AMD EPYC).", "levels of the glass in our DFT code, once with HSE06 and twice with dielectric-dependent PBE0, 6 runs (110 atoms): 353 to 1,319 s each on 16 vCPUs (AMD EPYC, Intel Xeon)."]}